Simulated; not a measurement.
{"formula": "BaInSb", "space_group": "P3m1", "property": "refractive index and optical absorption", "method": {"name": "r²SCAN+rVV10 by independent particles, moved to HSE06's gap, without excitons, local fields, phonons or spin–orbit coupling", "program": "dft", "known_error": "In our tests on 54 crystals with direct gaps over 1.2 eV, it missed the refractive index measured below the gap by 3% on average, while Abbe numbers were about a quarter too high, and absorption near the edge was often only half the measured."}, "notes": ["Coordinates of k are in the reciprocal axes of the conventional cell.", "The remaining notes are on the crystal's structure and ground state.", "Without spin–orbit coupling, a narrow gap in r²SCAN+rVV10 of a compound of Sb, Te, Hg or Tl can be too wide as well as too narrow."], "caution": "Some of these results are doubtful; see the notes after them.", "structure": {"cell": {"a": 4.765, "c": 5.455}, "sites": [["Ba", "1a", 0, 0, 0], ["In", "1b", "1/3", "2/3", 0.386], ["Sb", "1c", "2/3", "1/3", 0.6018]], "relaxed_in": "r²SCAN+rVV10", "starting_structure": "a calculated one from the Alexandria database"}, "values": {"refractive_index_at_long_wavelengths": 4.26, "electronic_permittivity": 18.1, "refractive_index_at_589_nm": 3.93, "refractive_index_at_589_nm_by_polarisation": {"across c": 4.14, "along c": 3.51}, "birefringence_at_long_wavelengths": 0.648, "birefringence_at_589_nm": 0.627, "abbe_number": null, "onset_of_direct_absorption_at_1_per_μm_eV": 0.83, "onset_above_band_gap_eV": 0.21, "onset_of_direct_absorption_at_10_per_μm_eV": 0.88, "direct_absorption_at_589_nm_per_μm": 35, "efficiency_of_an_ideal_solar_cell_0.5_μm_thick_by_direct_absorption_percent": 17.1}, "ground_state": {"method": "r²SCAN+rVV10", "program": "dft", "energy_above_hull_meV_per_atom": 65, "magnetic_order": "none"}, "notes_on_the_results": {"notes": ["Every transition is moved up by 0.08 eV, which makes the least direct gap 0.83 eV, as in HSE06. The band gap in HSE06 is 0.63 eV, and without phonons nothing is absorbed between the two.", "The transition across r²SCAN+rVV10's least direct gap, at a point near k = (0.11, 0, 0.36), is allowed: its Kane energy 2|p|²/m is 2.45 eV, as a mean over polarisations (2.5 across c and 2.3 along c).", "Up to 8 eV, the mean ε₂, smoothed by 0.1 eV, has peaks of 14 at 1.2 eV and 18 at 2.9 eV.", "Light of 589 nm lies above the direct gap, so the index there is the real part of a complex one, which we haven't tested and which can change fast with the wavelength. The mean index doesn't rise from 656 nm to 486, where it is 3.96 and 3.62, so it has no Abbe number.", "Sunlight (AM1.5G) offers 61.4 mA/cm² above the band gap of 0.63 eV, of which a film 500 nm thick on a mirror, with no reflection at its front, absorbs 52.7 by direct transitions. With only the radiative loss of a perfect absorber with that gap, a film's efficiency would be 17.1%.", "Spin–orbit coupling, which is left out, narrows the least direct gap by 0.13 eV, and may move the onsets by as much.", "The onsets share the error of HSE06's gap. In our tests on 27 semiconductors to which it gave under 1 eV, HSE06 missed the measured gap by 0.2 eV on average.", "The remaining notes are on the crystal's structure and ground state.", "Another structure of this formula, one from Alexandria in space group Pnma, lies 65 meV per atom below the crystal."]}, "run_times": {"this_property": ["HSE06 single point with band energies (3 atoms, 144 k-points, bands at 4 k-points): 12 s on 16 vCPUs (Intel Xeon).", "r²SCAN+rVV10 single point with independent-particle optics (3 atoms, 448 k-points, 43 bands, k·p interpolation between the k-points): 45 s on 4 vCPUs (Intel Xeon).", "r²SCAN+rVV10 single point with independent-particle optics (3 atoms, 448 k-points, 1 k-point for the optics, 11 empty bands): 26 s on 4 vCPUs (Intel Xeon).", "Together these used 7.9 vCPU-minutes."]}}